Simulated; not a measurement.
{"formula": "LaTi6O12", "space_group": "Cm", "property": "relaxed structure and formation energy", "method": {"name": "r²SCAN+U (U = 1.4 eV on Ti)", "program": "dft", "known_error": "On oxides and halides with a U in our tests, it missed measured formation enthalpies by 0.03 eV per atom and volumes by 1% on average. Its competing phases and elements may have used any of our builds. Put on one zero, their energies agreed within 0.13 meV per atom in nine of ten, but about one magnetic run in fifty ended in another state."}, "notes": ["DFT took every step of the relaxation. No distortion of lower symmetry was looked for, except any that an order of spins or orbitals brings, so the crystal may be unstable against one.", "The hull is built from a list of measured and predicted phases of these elements, in the same method. Most of those were relaxed by a learned potential and then loosely by DFT, which in a few left the potential's cell as it was.", "The energies of the metals with a U, and of O₂, F₂ and Cl₂, each have a shift that is fitted to measured formation enthalpies.", "A label such as Ti1 counts that element's sites, in the structure's order.", "The formation energy is relative to double hcp La, Ti's fitted energy and O₂'s fitted energy.", "In our tests on six oxides and oxyhalides of Ti or V with one d electron, the gap in r²SCAN with a U was 0.1 to 0.7 eV too narrow in three, but about 0.8 too wide in the three whose measured gaps are only 0.1 to 0.2 eV.", "r²SCAN+U can choose the wrong magnetic order, or give one to a crystal that really has none.", "A U can give moments to a compound with one d electron that really has none, as it does the metal SrVO₃, and VO₂, whose ions really pair.", "With a U, an order of the d orbitals can distort a crystal far more than it really does."], "caution": "Some of these results are doubtful; see the notes after them.", "structure": {"cell": {"a": 13.691, "b": 9.012, "c": 9.476, "beta": 130.76}, "sites": [["La", "4b", 0, 0.2352, 0], ["Ti", "2a", 0.1593, 0, 0.8387], ["Ti", "2a", 0.3625, 0, 0.5547], ["Ti", "2a", 0.6489, 0, 0.4782], ["Ti", "2a", 0.8312, 0, 0.1953], ["Ti", "4b", 0.1368, 0.1587, 0.4803], ["Ti", "4b", 0.1611, 0.3306, 0.8273], ["Ti", "4b", 0.342, 0.1671, 0.2064], ["Ti", "4b", 0.3507, 0.3356, 0.5455], ["O", "2a", 0.1349, 0, 0.6169], ["O", "2a", 0.1689, 0, 0.3689], ["O", "2a", 0.209, 0, 0.0878], ["O", "2a", 0.4537, 0, 0.2747], ["O", "2a", 0.5453, 0, 0.7635], ["O", "2a", 0.7876, 0, 0.9486], ["O", "2a", 0.8448, 0, 0.6884], ["O", "2a", 0.8634, 0, 0.4255], ["O", "4b", 0.0397, 0.1774, 0.7705], ["O", "4b", 0.135, 0.3347, 0.6096], ["O", "4b", 0.1552, 0.3273, 0.3499], ["O", "4b", 0.2005, 0.3234, 0.0822], ["O", "4b", 0.2954, 0.1777, 0.9496], ["O", "4b", 0.3351, 0.1761, 0.6762], ["O", "4b", 0.3649, 0.1735, 0.4197], ["O", "4b", 0.4574, 0.3293, 0.2674]], "relaxed_in": "r²SCAN+U (U = 1.4 eV on Ti)", "before_relaxation": {"source": "a calculated one from the Materials Project", "space_group": "C2/m", "cell": {"a": 13.889, "b": 8.988, "c": 9.789, "beta": 132.92}, "sites": [["La", "4g", 0, 0.2314, 0], ["Ti", "4i", 0.1708, 0, 0.8214], ["Ti", "4i", 0.3547, 0, 0.5342], ["Ti", "8j", 0.1449, 0.1647, 0.4712], ["Ti", "8j", 0.1672, 0.3351, 0.815], ["O", "4i", 0.1498, 0, 0.6073], ["O", "4i", 0.1531, 0, 0.3371], ["O", "4i", 0.1949, 0, 0.0535], ["O", "4i", 0.4548, 0, 0.2786], ["O", "8j", 0.0463, 0.1668, 0.7301], ["O", "8j", 0.1499, 0.329, 0.3297], ["O", "8j", 0.1514, 0.3337, 0.6056], ["O", "8j", 0.1919, 0.33, 0.0514]]}}, "values": {"formation_energy_eV_per_atom": -3.294, "energy_above_hull_meV_per_atom": 62, "band_gap_eV": 0.6, "density_g_per_cm3": 4.64, "volume_Å3_per_atom": 11.65, "magnetic_order": "ferromagnetic", "kind_of_order_is_decided_in_this_method": false, "net_moment_μB_per_formula_unit": 3.0, "dimensions_of_bonding": 3, "is_polar": true, "nearest_neighbours_Å": {"Ti–O": 1.83, "La–O": 2.45}, "neighbours": {"La": "10 O (5 at 2.45 to 2.64 and 5 at 3.00 to 3.39 Å) [1 more O at 3.59 Å]", "Ti1, Ti2, Ti3 and Ti4": "6 O at 1.90 to 2.14 Å [TiO₆ octahedron, uneven bonds, angles 80 to 101°]", "Ti5, Ti6, Ti7 and Ti8": "6 O at 1.83 to 2.10 Å [TiO₆ octahedron, uneven bonds, angles 79 to 101°]", "O1, O8 and O15": "3 Ti at 1.83 to 2.03 Å", "O2 and O6": "3 Ti at 1.99 to 2.01 Å and 2 La at 3.37 to 3.39 Å", "O3 and O7": "3 Ti at 1.98 to 2.05 Å and 2 La at 3.09 to 3.20 Å", "O4, O5 and O10": "3 Ti at 1.85 to 2.03 Å", "O9": "3 Ti (1 at 1.95, 1 at 2.01 and 1 at 2.07 Å) and 1 La at 2.62 Å", "O11 and O13": "3 Ti at 1.96 to 2.14 Å and 1 La at 2.63 to 2.64 Å", "O12 and O14": "3 Ti at 2.00 to 2.13 Å and 1 La at 2.45 to 2.47 Å", "O16": "3 Ti (1 at 1.91, 1 at 1.94 and 1 at 2.07 Å) and 1 La at 3.00 Å"}, "shortest_distances_of_other_pairs_Å": {"Ti–Ti": 2.82, "La–Ti": 3.41}, "lowest_mixture_of_other_formulas": [{"formula": "Ti3O5", "space_group": "Cmc2_1", "share_of_atoms": 0.561, "formation_energy_eV_per_atom": -3.22, "structure_is_from": "our own calculations"}, {"formula": "La2Ti4O11", "space_group": "C2/c", "share_of_atoms": 0.298, "formation_energy_eV_per_atom": -3.538, "structure_is_by_analogy": true}, {"formula": "LaTi2O5", "space_group": "Pba2", "share_of_atoms": 0.14, "formation_energy_eV_per_atom": -3.51, "structure_is_by_analogy": true}], "energy_above_that_mixture_meV_per_atom": 62}, "notes_on_the_results": {"notes": ["Another state ties with parallel spins, which are shown by convention.", "The crystal's relaxation began in space group C2/m with 38 atoms in the primitive cell, and didn't keep that symmetry.", "Through its 10 O, La shares faces with 1 La and 2 Ti, edges with 6 Ti, and corners with 12 Ti. Through its 6 O, each Ti shares a face with 0 to 1 La, edges with 0 to 2 La and 4 Ti, and corners with 1 to 4 La and 4 Ti (Ti–O–Ti 120 to 133°).", "Started from a learned potential's guess instead, DFT ends with 5 of the 38 atoms over 0.15 Å from the places that are given, by up to 0.24 Å for O, and with other spins. That is 80 meV lower for all 38 atoms together.", "The Ti₃O₅ in the mixture lies 24 meV per atom below a measured form, which is in space group C2/m (COD 2310725).", "Learned potentials relaxed some other structures of this formula and put them higher, and DFT didn't calculate them, so one may still be lower.", "The magnetic order is undecided, since the lowest states are too close to rank with confidence.", "The gap depends on the order: in r²SCAN+U and on the same k-points, another state, with opposed spins and no net moment, has a gap that is 0.05 eV wider.", "Occupations of the d shells' natural orbitals, out of 1 for each spin, with U = 1.4 eV on Ti: Ti4, majority 0.87, 0.26, 0.21, 0.13, 0.12 and minority 0.24, 0.20, 0.11, 0.10, 0.07; Ti1, majority 0.86, 0.27, 0.20, 0.13 × 2 and minority 0.24, 0.20, 0.11 × 2, 0.07; Ti3, majority 0.48, 0.38, 0.25 × 2, 0.13 and minority 0.24 × 2, 0.11 × 2, 0.10; Ti2, majority 0.90, 0.26, 0.20, 0.13, 0.12 and minority 0.23, 0.20, 0.10 × 2, 0.07. Other sites are left out.", "The electrons with a U may settle in several states, and this is the lowest that a search found in this cell. The orbitals with a U have less symmetry than the starting structure, and the atoms were free to follow.", "Whether the band gap is direct is left open, since the calculated cell is nearly 3 copies of a smaller one, whose bands it folds together."]}, "run_times": {"relaxation_and_ground_state": ["The learned potential PET-MAD, first guess at the structure, which DFT may not use (38 atoms): 12 s on 4 vCPUs (AMD EPYC).", "r²SCAN+U single point, 46 runs: from 24 s (38 atoms, 16 k-points, spin-polarised, light settings) to 7.7 min (38 atoms, 45 k-points, spin-polarised, light settings) on 4 vCPUs, summing to 93 min.", "r²SCAN+U single point, 23 runs (spin-polarised): from 12 s (38 atoms, 45 k-points, light settings) to 2.2 min (76 atoms, 18 k-points, light settings) on 16 vCPUs, summing to 20 min.", "r²SCAN+U single point, 6 runs (spin-polarised): from 4 s (76 atoms, 24 k-points, light settings) to 7 s (38 atoms, 128 k-points) on one H100 GPU, summing to 34 s.", "r²SCAN+U search for the lowest filling of the orbitals, 4 runs (38 atoms, 9 k-points, spin-polarised, light settings): 53 s to 25 min each on 4 vCPUs, summing to 32 min.", "r²SCAN+U search for the lowest filling of the orbitals (38 atoms, 9 k-points, spin-polarised, light settings): 25 s on 16 vCPUs (Intel Xeon).", "r²SCAN+U relaxation, 2 runs (38 atoms, spin-polarised): 8 s (100 k-points, 7 steps) and 11 s (105 k-points, 12 steps) on one H100 GPU.", "r²SCAN+U relaxation (38 atoms, 32 k-points, spin-polarised, 14 steps): 5.4 min on 4 vCPUs (AMD EPYC 9R45).", "r²SCAN+U relaxation, 6 runs (38 atoms): from 16 s (24 k-points, spin-polarised, 2 steps) to 11 min (105 k-points, 21 steps) on 16 vCPUs, summing to 18 min.", "r²SCAN+U single point, 12 runs (spin-polarised, light settings): from 34 s (38 atoms, 3×3×3 k-mesh) to 20 min (152 atoms, 8 k-points) on 16 vCPUs, summing to 43 min.", "r²SCAN+U single point, 14 runs (38 atoms, spin-polarised, light settings): from 1.7 min (3×3×3 k-mesh) to 7.2 min (45 k-points) on 4 vCPUs, summing to 53 min.", "r²SCAN+U single point, 6 runs (spin-polarised, light settings): from 14 s (76 atoms, 18 k-points) to 16 min (152 atoms, 16 k-points) on one H100 GPU, summing to 18 min.", "r²SCAN+U single point with band energies, 2 runs (38 atoms, 100 k-points, spin-polarised): 6 s (bands at 15 k-points) and 7 s (bands at 80 k-points) on one H100 GPU.", "r²SCAN+U single point with band energies (38 atoms, 100 k-points, bands at 25 k-points, spin-polarised): 8.6 min on 4 vCPUs (Intel Xeon Platinum 8488C).", "Together these used 34 vCPU-hours and 19 min of an H100."]}}